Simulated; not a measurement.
{"formula": "In2Al", "space_group": "I4/mcm", "property": "orbital make-up of the electronic states", "method": {"name": "r²SCAN, with Löwdin's projections of the states", "program": "our DFT code", "known_error": "In our tests on 61 crystals, our DFT code and VASP agreed within 0.05 eV on a centre and 1 point on a share nine times in ten, but another choice of orbitals often changes a share by 10 to 60% of itself, and typically moves a centre by 0.1 eV, or by 0.3 for an early metal's d and 0.7 for a metal's p."}, "notes": ["Our DFT code projects the states on free atoms' orbitals, made orthogonal by Löwdin's method, and our own script averages over energy, so counts and shares are approximate.", "A shell's centre is the mean energy of the middle 80% of its filled states, over all its element's atoms, and its marks are the means around their 10% and 90% points. Its count includes its share of the bonds, so a formally empty shell has one too.", "Energies are from the Fermi level, and states are counted down to −17 eV. A shell may have gaps between its marks, so its centre is a mean and needn't be a level. Weight in a distant band can pull a mark far out, and the centre too.", "Densities of states are of both spins, and are converged to about 5%, except beside narrow peaks and in dips. Those at the Fermi level are averaged over about 0.1 eV, so beside a steep edge they take in its tail.", "The rest of the states lies in shells that aren't named, such as most elements' outer s, or in no orbital, as between the atoms.", "These states are calculated without spin–orbit coupling, which would split In 5p."], "values": {"filled_shells": {"In 5s": {"electrons_per_atom": 1.3, "centre_eV": -4.53, "lower_mark_eV": -8.5, "upper_mark_eV": -1.0}, "In 5p": {"electrons_per_atom": 1.7, "centre_eV": -3.64, "lower_mark_eV": -8.2, "upper_mark_eV": -0.6}, "Al 3p": {"electrons_per_atom": 2.1, "centre_eV": -4.14, "lower_mark_eV": -8.0, "upper_mark_eV": -0.8}}, "states_at_the_fermi_level_per_eV_per_atom": 0.41, "mean_states_per_eV_per_atom_in_ranges_from_the_fermi_level": {"−1.5 to 0 eV": 0.4, "−0.3 to 0 eV": 0.42, "0 to 0.3 eV": 0.42, "0 to 1.5 eV": 0.45}, "shares_at_the_fermi_level_percent": {"In 5p": 46, "In 5s": 21, "Al 3p": 20, "the rest": 13}, "states_at_the_fermi_level_per_eV_per_atom_of_its_element": {"In 5s": 0.13, "In 5p": 0.29, "Al 3p": 0.25}}, "structure": {"cell": {"a": 7.082, "c": 5.586}, "sites": [["In", "8h", 0.155, 0.655, 0], ["Al", "4a", 0, 0, 0.25]], "relaxed_in": "r²SCAN", "starting_structure": "a calculated one from the Alexandria database"}, "ground_state": {"method": "r²SCAN", "program": "our DFT code", "energy_above_hull_meV_per_atom": 96, "magnetic_order": "none"}, "notes_on_the_results": {"notes": ["Within 1.5 eV of the Fermi level the density of states, per eV and atom and averaged over about 0.1 eV, is highest (0.47) at +1.00 eV. Within 1.5 eV of the Fermi level it is lowest (0.37) at −0.75 eV."]}, "run_times": {"this_property": ["Our DFT code, r²SCAN single point with density of states (6 atoms, 8×8×8 k-mesh, 15×15×15 k-mesh for the density of states): 15 s on 16 vCPUs (Intel Xeon)."]}}